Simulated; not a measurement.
{"title": "P₂(g) → P₂*, on Si(001)-2×1, with its top layer of Ge", "sort": "adsorption of a growth species", "process": "epitaxy on Si from the vapour, or its doping, pretreatment or contamination", "equation": "P₂(g) → P₂*", "surface": "Si(001)-2×1, with its top layer of Ge: rows of dimers, eight to a cell. It is clean. In the equation, * marks a group on the surface.", "molecules": ["diphosphorus"], "series": [{"series": "adsorption of a growth species, as the top layers change (reaction: P₂(g) → P₂*; crystal: Si; face: (001)-2×1; cover: none)", "what_changes": "the top layers", "here": "with its top layer of Ge"}, {"series": "adsorption of a growth species, as the reaction changes (crystal: Si; face: (001)-2×1; cover: none; top layers: with its top layer of Ge)", "what_changes": "the reaction", "here": "P₂(g) → P₂*"}], "method": {"slab": "The slab has 7 atomic layers, and was built at the bulk's r²SCAN+rVV10 lattice constants. Its lowest two layers are held, as is the underside's ending of H. The top's reconstruction and cover were chosen, and weren't tested against others. For this record DFT relaxed all but the 64 held atoms of the slab's 144 (Ge₁₆Si₉₆H₃₂), in a periodic cell of 15.37 by 15.37 Å at 90° (2.36 nm²) that is 25 Å high.", "dft": "Plane-wave PAW DFT in our DFT code, with a cutoff of 510 eV (around which the plane waves fade out), the single k-point (0.25, 0.25), Gaussian smearing of 0.02 eV and a dipole correction. Each gas is one molecule in a box, at the same cutoff. Structures were converged on r²SCAN+rVV10's own forces, to 0.03 eV/Å unless a doubt says otherwise, by our optimiser, in which a learned potential only chooses the next point. Each energy is then a single point with a search for lower electronic states, magnetic ones included. The values in HSE06-D3(BJ), rev-vdW-DF2 and RPBE are such single points on r²SCAN+rVV10's structures, and not those methods' own minima or saddles. RPBE has no dispersion term, so can put a state that dispersion binds, as it does a large adsorbed molecule, far too high.", "search": "Where a state's sites or forms were searched, that was done with the potential PET-MAD (PET-MAD-S 1.6, learned from r²SCAN without spin), with D3(BJ) added. DFT relaxed the lowest few, and its lowest is given, passing over any that were seen to have split or swapped atoms. A lower form may exist."}, "known_errors": ["This sort of step hasn't been checked against measurements. Where 17 of our saddles' energies from the gas were set against experiments, mostly for small molecules on silicon and metals, r²SCAN+rVV10 was off by 0.38 eV on average (70% of their mean size), and too low in 16. On the same structures the error was 0.30 eV (55%) in rev-vdW-DF2, 0.28 eV (51%) in RPBE.", "On our structures, mostly of non-metals, VASP's single points repeated 133 of r²SCAN+rVV10's barriers to 0.008 eV on average (1% of their mean size), and 159 reaction energies to 0.012 eV (1%). A finer k-mesh moved such values by under 0.01 eV on average (under 1%), and by 0.17 eV at most.", "Energies are electronic ones, extrapolated to no smearing, with no zero-point, thermal or entropy terms and no spin–orbit coupling. They hold for this slab and coverage, and the slab's size wasn't varied for this case."], "values": [{"quantity": "adsorption energy", "definition": "The energy with the molecule in the lowest place that was found, less that of the surface and the molecule apart, so it's negative where it binds. No path from the gas was calculated.", "eV": {"r²SCAN+rVV10": -2.55, "HSE06-D3(BJ)": -2.61, "rev-vdW-DF2": -2.05, "RPBE": -1.45}, "agreement": "The slab's 3 methods with dispersion agree on the sign, and span 0.56 eV, or 22% of r²SCAN+rVV10's value. RPBE, without dispersion, has the same sign as r²SCAN+rVV10."}], "states": {"about": "All of these are r²SCAN+rVV10's, unless a key names another method. An atom's number is its place in the cell, and a bonded neighbour is any atom within about 1.3 times the sum of the covalent radii, which at a saddle can be a mere contact. Bader's charges are left out where their basins were doubtful, and on a slab with covalent bonds between like atoms, where their signs can mislead. Löwdin's are on another scale, and are too positive by the electrons that their orbitals miss, as their mean shows. A slab's gap and edges are those of the whole thin slab at its k-points, surface states and underside included, so they aren't the material's own. Those points omit Γ, so they can overstate even the slab's gap, and serve only to compare states. Where a molecule has no bound empty level, its LUMO is a state of its box. The dipole is the whole cell's, and is positive where its positive end is on top.", "each": [{"state": "the surface", "formula": "Ge₁₆Si₉₆H₃₂", "forms_relaxed_by_dft": 2, "loewdin_charges_e": {"mean of all atoms": 0.04}, "gap_eV": {"r²SCAN+rVV10": 0.88, "HSE06-D3(BJ)": 1.3}, "band_edges_from_the_vacuum_eV": {"r²SCAN+rVV10": {"highest_filled": -5.35, "lowest_empty": -4.47}, "HSE06-D3(BJ)": {"highest_filled": -5.51, "lowest_empty": -4.21}}, "dipole_e_Å": -0.07}, {"state": "P₂ in the gas", "formula": "P₂", "bonded_neighbours_Å": {"P1": "P2 1.89", "P2": "P1 1.89"}, "loewdin_charges_e": {"P1": 0.09, "P2": 0.09, "mean of all atoms": 0.09}, "homo_lumo_gap_eV": {"r²SCAN+rVV10": 4.07, "HSE06-D3(BJ)": 4.73}}, {"state": "P₂ on the surface", "formula": "Ge₁₆Si₉₆P₂H₃₂", "forms_relaxed_by_dft": 8, "bonded_neighbours_Å": {"P145": "P146 2.21, Ge7 2.40, Ge8 2.43", "P146": "P145 2.21, Ge12 2.40, Ge11 2.43"}, "loewdin_charges_e": {"P145": 0.03, "P146": 0.03, "mean of all atoms": 0.04}, "gap_eV": {"r²SCAN+rVV10": 0.66, "HSE06-D3(BJ)": 0.99}, "band_edges_from_the_vacuum_eV": {"r²SCAN+rVV10": {"highest_filled": -5.15, "lowest_empty": -4.5}, "HSE06-D3(BJ)": {"highest_filled": -5.25, "lowest_empty": -4.26}}, "dipole_e_Å": -0.17, "positions_Å": "Ge7 8.39 3.96 14.89; Ge8 10.87 3.90 14.89; Ge11 8.35 7.63 14.89; Ge12 10.83 7.58 14.89; P145 9.62 4.66 16.83; P146 9.60 6.87 16.83"}]}, "run_times": ["relaxations with the learned potential PET-MAD and D3(BJ) (146 atoms): 268 s on 8 vCPUs (Intel Xeon).", "r²SCAN+rVV10 relaxation in our DFT code, with the learned potential PET-MAD choosing the steps, 10 runs (144 to 146 atoms): 55 to 176 s each on 16 vCPUs (AMD EPYC, Intel Xeon).", "r²SCAN+rVV10 single point in our DFT code, with a search for lower electronic states, 10 runs (144 to 146 atoms): 93 to 1,120 s each on 16 vCPUs (AMD EPYC, Intel Xeon).", "rev-vdW-DF2 single point in our DFT code, with a search for lower electronic states, 2 runs (144 to 146 atoms): 66 to 80 s each on 16 vCPUs (AMD EPYC).", "RPBE single point in our DFT code, with a search for lower electronic states, 2 runs (144 to 146 atoms): 84 to 181 s each on 16 vCPUs (Intel Xeon).", "HSE06-D3(BJ) single point in our DFT code, with a search for lower electronic states (144 atoms): 496 s on 16 vCPUs (AMD EPYC).", "r²SCAN+rVV10 relaxation of a molecule in our DFT code, with the learned potential PET-MAD choosing the steps (2 atoms): 28 s on 8 vCPUs (AMD EPYC).", "r²SCAN+rVV10 single point of a molecule in our DFT code, with a search for lower electronic states (2 atoms): 30 s on 8 vCPUs (AMD EPYC).", "rev-vdW-DF2 single point of a molecule in our DFT code, with a search for lower electronic states (2 atoms): 19 s on 8 vCPUs (AMD EPYC).", "RPBE single point of a molecule in our DFT code, with a search for lower electronic states (2 atoms): 9 s on 8 vCPUs (AMD EPYC).", "HSE06-D3(BJ) single point of a molecule in our DFT code, with a search for lower electronic states (2 atoms): 15 s on 8 vCPUs (AMD EPYC).", "ωB97M-V single point of a molecule in our DFT code, with a search for lower electronic states (2 atoms): 36 s on 8 vCPUs (AMD EPYC).", "HSE06-D3(BJ) single point in our DFT code, with a search for lower electronic states (146 atoms): 24 s on one H100."]}